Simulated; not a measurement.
{"formula": "Gd2Si2O7", "space_group": "Pnma", "property": "vacancy", "of": {"defect": "Gd vacancy", "charge": 0}, "method": {"name": "r²SCAN supercell, relaxed in a fixed cell", "program": "dft", "known_error": "In 25 pure metals the vacancy's energy was 0.3 eV from the measured one on average and up to 1.1 eV off, and five vacancies other than O's in compounds with a gap were 0.2 to 1.1 eV too low; no alloy or metallic compound was checked, and of magnetic compounds only two oxides, whose O vacancies were 0.3 and 0.9 eV too high."}, "notes": ["It is in an antiferromagnetic supercell of 88 atoms that repeats every 9.7 Å.", "In the compound the chemical potential of Gd is at most its element's, and wherever it is lower, the vacancy costs less by as much.", "Only the neutral defect was calculated, though in a crystal with a gap a charged one may cost less.", "The remaining notes are on the crystal's structure and ground state.", "The gap in r²SCAN is typically 20 to 30% too narrow, by our tests.", "r²SCAN can choose the wrong magnetic order, or give one to a crystal that really has none."], "caution": "Some of these results are doubtful; see the notes after them.", "structure": {"cell": {"a": 13.864, "b": 8.29, "c": 5.066}, "sites": [["Gd", "8d", 0.1255, 0.0082, 0.1617], ["Si", "4c", 0.18, 0.25, 0.6233], ["Si", "4c", 0.461, 0.25, 0.1237], ["O", "4c", 0.0796, 0.25, 0.442], ["O", "4c", 0.1546, 0.25, 0.9328], ["O", "4c", 0.4011, 0.25, 0.8503], ["O", "8d", 0.0471, 0.584, 0.7891], ["O", "8d", 0.2317, 0.0883, 0.5162]], "relaxed_in": "r²SCAN", "starting_structure": "a measured one from the Crystallography Open Database"}, "values": {"formation_energy_with_its_atom_put_in_its_element_eV": 16.09, "the_same_with_no_atom_moved_eV": 17.01, "element_as": "ferromagnetic hcp Gd (space group P6_3/mmc)", "change_of_net_moment_muB": 4.0}, "ground_state": {"method": "r²SCAN", "program": "dft", "energy_above_hull_meV_per_atom": 0, "magnetic_order": "antiferromagnetic", "kind_of_order_is_decided_in_this_method": false}, "notes_on_the_results": {"notes": ["A magnetic order or a slight distortion makes its Gd atoms unlike, and this is the cheapest that was calculated.", "Relaxing moves the nearest atoms: 7 O by between 0.06 Å inwards and 0.35 Å outwards.", "The crystal's gap in r²SCAN is 4.96 eV, and the vacancy leaves 1.0 empty states in it, about 0.8 eV above the valence band, and 2.0 empty states about 0.3 eV above the valence band. Further empty levels lie down to about 0.2 eV under the conduction band, and its filled levels lie up to about 0.2 eV above the valence band.", "Many real oxides, nitrides and halides trap a hole on one or two anions beside a cation's vacancy, and a functional without exact exchange tends to spread it. So such a vacancy's empty levels may lie much deeper in the gap, and nothing here shows that it is a shallow acceptor.", "A learned potential (PET-OMat) gave DFT its first guesses, and found no other low minimum by pushing the atoms around this vacancy. From the undistorted crystal, DFT reached the same energy. Eight further starting structures for DFT had a new bond between two of the vacancy's anions. Those gave no clearly lower form. Also relaxed: another Gd from its first guess, 0.01 eV higher (its largest move is O's 0.41 Å); another Gd from a starting structure with bonded anions, 0.06 eV higher (its largest move is O's 0.43 Å); Gd from a starting structure with bonded anions, 1.91 eV higher (its largest move is O's 1.21 Å and its shortest new contact is O–O at 1.56 Å); another Gd from a starting structure with bonded anions, 1.92 eV higher; Gd from a starting structure with bonded anions, 2.00 eV higher; another Gd from a starting structure with bonded anions, 2.00 eV higher.", "The remaining notes are on the crystal's structure and ground state.", "The crystal's relaxation began in space group Pna2_1 with 44 atoms in the primitive cell, and ended within 0.03 Å of the higher symmetry of space group Pnma.", "The magnetic order is undecided, since the lowest states are too close to rank with confidence."]}, "run_times": {"this_property": ["The learned potential PET-OMat, relaxations of a supercell with a vacancy (87 atoms, 2 defect positions): 2.7 min on 16 vCPUs (AMD EPYC).", "r²SCAN relaxation in a fixed cell, 17 runs (8 k-points, spin-polarised): from 88 s (88 atoms, 6 steps) to 5.5 min (87 atoms, 18 steps) on 16 vCPUs (AMD EPYC), summing to 54 min.", "r²SCAN single point, 17 runs (spin-polarised): from 26 s (44 atoms, 16 k-points) to 2.4 min (87 atoms, 16 k-points) on 16 vCPUs (AMD EPYC), summing to 25 min.", "Together these used 22 vCPU-hours.", "Its runs, timed or not, include those on the perfect crystal, but not any shared ones behind its element's energy."]}}